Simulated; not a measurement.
{"formula": "CaCu3O4", "space_group": "Cmmm", "property": "dielectric response", "method": {"name": "r²SCAN finite displacements for the vibrations and the Born charges, by forces and Berry phases, and HSE06 perturbation theory for the electronic permittivity, at 0 K, in its magnetic order", "program": "dft", "known_error": "In our tests of this method on magnetic insulators in which HSE06 gave a value, most of them with a U, the electronic permittivity was typically 5% from the measured one (12 crystals, whose mean errors reached 10%), and the static one typically 7% (15, many measured at room temperature, whose mean errors reached 21%)."}, "notes": ["Perturbation theory here doesn't take r²SCAN with spin, so the electronic permittivity is HSE06's, on the same structure.", "The indices and the reflectance, at normal incidence, hold well below the gap and above the vibrations, and the polarisability is by Clausius and Mossotti's relation. A single permittivity is a mean over directions, and the single index and the reflectance follow from the mean electronic permittivity. The principal indices are listed lowest first, and the birefringence is their spread.", "Tensors have x along a and y in the plane of a and b, and a Born tensor is that of the atom at its site's listed position, with a row for each direction of the field. An element's sites are numbered in the structure's order.", "The listed frequencies are harmonic, at Γ and transverse, with each degenerate set given once. Stability away from Γ wasn't calculated.", "The remaining notes are on the crystal's structure and ground state.", "r²SCAN can choose the wrong magnetic order, or give one to a crystal that really has none."], "caution": "Some of these results are doubtful; see the notes after them.", "values": {"static_permittivity": 10.5, "electronic_permittivity": 4.64, "ionic_permittivity": 5.86, "refractive_index": 2.15, "principal_refractive_indices": [1.794, 2.311, 2.316], "birefringence": 0.522, "reflectance_below_the_gap": 0.134, "electronic_polarisability_Å3_per_formula_unit": 12.6, "static_permittivity_tensor": [[11.3, 0, 0], [0, 11.9, 0], [0, 0, 8.26]], "electronic_permittivity_tensor": [[5.34, 0, 0], [0, 5.36, 0], [0, 0, 3.22]], "born_charges_e": [{"site": "Ca", "mean": 2.69, "tensor": [[2.67, 0, 0], [0, 2.69, 0], [0, 0, 2.72]]}, {"site": "Cu1", "mean": 1.91, "tensor": [[2.48, 0, 0], [0, 2.77, 0], [0, 0, 0.49]]}, {"site": "Cu2", "mean": 1.74, "tensor": [[2.39, 0, 0], [0, 2.24, 0], [0, 0, 0.59]]}, {"site": "O", "mean": -2.02, "tensor": [[-2.48, 0.55, 0], [-0.59, -2.48, 0], [0, 0, -1.09]]}], "infrared_active_frequencies_cm-1": [137, 164, 181, 192, 260, 286, 322, 419, 486, 560, 612], "permittivity_that_each_adds": [0.04, 0.65, 0.78, 0.62, 0.99, 0.1, 0.37, 0.22, 1.12, 0.9, 0.08], "other_optical_frequencies_cm-1": [99, 106, 128, 167, 243, 280, 371, 510, 556, 621], "highest_polar_longitudinal_frequency_cm-1": 702}, "structure": {"cell": {"a": 5.421, "b": 10.829, "c": 3.271}, "sites": [["Ca", "2a", 0, 0, 0], ["Cu", "2c", 0.5, 0, 0.5], ["Cu", "4j", 0, 0.2505, 0.5], ["O", "8q", 0.2468, 0.1237, 0.5]], "relaxed_in": "r²SCAN", "starting_structure": "a calculated one from the Alexandria database"}, "ground_state": {"method": "r²SCAN", "program": "dft", "energy_above_hull_meV_per_atom": 67, "magnetic_order": "antiferromagnetic"}, "notes_on_the_results": {"notes": ["Of the 5.86 that the ions add to the mean permittivity, 1.12 comes from the vibration at 486 cm⁻¹ (kinetic energy 74% O and 26% Cu), 0.99 from that at 260 cm⁻¹ (78% O and 18% Cu) and 0.90 from that at 560 cm⁻¹ (81% O and 19% Cu). The lowest vibration that adds 0.1 or more is at 164 cm⁻¹ (81% Ca and 19% Cu), and adds 0.65. The polar vibrations' mean frequency, weighted by what each adds and taken over inverse squares, is 250 cm⁻¹.", "The lowest optical vibration's kinetic energy is 100% O, and the highest one's 96% O.", "Where the gap without exact exchange is narrow or closed, as it is here, HSE06's electronic permittivity can be far off.", "The structure's symmetry forbids piezoelectricity.", "For comparison, the crystal was relaxed again and calculated wholly in PBEsol, with a U of 7 eV on Cu. Its volume there is 0.2% smaller. Its gap on the k-mesh is then 0.95 eV. That gives a mean electronic permittivity of 7.43 and a static one of 13.6, with the lowest vibration at 62 cm⁻¹. That relaxation, and any run in PBEsol with phonons or Berry phases, count in this record's times, but not in its values.", "The remaining notes are on the crystal's structure and ground state.", "The crystal lies 67 meV per atom above another structure of this formula, one from the Materials Project in space group Pm-3n.", "Without a U, the gap in r²SCAN of a compound with moments on an open d shell can be several times too narrow."]}, "run_times": {"this_property": ["r²SCAN finite-difference Γ-point phonons with their ground state (16 atoms, 144 k-points, spin-polarised): 3.0 min on 16 vCPUs (AMD EPYC).", "r²SCAN single point with Berry-phase polarisation, 12 runs (16 atoms, 294 k-points, spin-polarised): 12 to 60 s each on 16 vCPUs (AMD EPYC), summing to 6.5 min.", "HSE06 single point (16 atoms, 48 k-points, spin-polarised): 23 s on 16 vCPUs (AMD EPYC).", "HSE06 DFPT permittivity and Born charges with their ground state (16 atoms, 48 k-points, further k-points of its own for the field's response, spin-polarised): 4.0 min on 32 vCPUs (AMD EPYC).", "PBEsol+U single point, 5 runs (16 atoms, spin-polarised): from 8 s (36 k-points, light settings) to 27 s (240 k-points) on 4 vCPUs (AMD EPYC), summing to 68 s.", "PBEsol+U search for the lowest filling of the orbitals, 2 runs (16 atoms, 3×3×3 k-mesh, spin-polarised, light settings): 10 to 14 s each on 4 vCPUs (AMD EPYC).", "PBEsol+U relaxation (16 atoms, 72 k-points, spin-polarised, 6 steps): 9 s on 16 vCPUs (AMD EPYC).", "PBEsol+U single point with band energies, 3 runs (16 atoms, 240 k-points, spin-polarised): from 15 s (bands at 79 k-points) to 22 s (bands at 134 k-points) on 16 vCPUs (AMD EPYC), summing to 54 s.", "PBEsol+U DFPT Γ-point phonons, permittivity and Born charges with their ground state (16 atoms, 144 k-points, further k-points of its own for the field's response, spin-polarised): 2.5 min on 16 vCPUs (AMD EPYC).", "Together these used 5.8 vCPU-hours."]}}